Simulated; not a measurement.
{"formula": "YOF", "space_group": "P4/nmm", "property": "core-level binding energy in X-ray photoemission", "of": {"line": "Y 3d5/2"}, "method": {"name": "HSE06 without the valence electrons' spin–orbit coupling, with a core electron taken out of one atom in a supercell of 48 atoms, and the valence electrons relaxed (ΔSCF)", "program": "dft", "known_error": "In our tests without moments, this calculation in HSE06 put 15 measured lines of elements past Ti too low by 0.4 to 2.8 eV, so only differences between one element's crystals should be set against measurements."}, "notes": ["The hole leaves the supercell charged. The DFT code adds 0.75 eV for its periodic images, with the electrons' permittivity of 2.9 to 3.4 that it gives in r²SCAN.", "Counted from the valence band's top, an energy tells as much of that top as of the atom's charge, and a spectrum that is counted from the Fermi level would lie higher.", "The energies are the calculation's own, with no measured line to set their scale. In the supercell, the DFT code's search for a lower state of the electrons was off. Satellites, vibrations and surfaces are left out.", "The remaining notes are on the crystal's structure and ground state.", "A real form can lie above another if it is made at high pressure or temperature. DFT can also misrank two forms, as r²SCAN puts rutile above anatase, and hcp Co above bcc.", "The gap in r²SCAN is typically 20 to 30% too narrow, by our tests."], "values": {"binding_energy_from_the_valence_band_top_eV": 153.66, "counted_from": "the valence band's top"}, "structure": {"origin_choice": 2, "cell": {"a": 3.833, "c": 5.45}, "sites": [["Y", "2c", 0.25, 0.25, 0.2113], ["O", "2a", 0.75, 0.25, 0], ["F", "2b", 0.75, 0.25, 0.5]], "relaxed_in": "r²SCAN", "starting_structure": "a calculated one from the Materials Project"}, "ground_state": {"method": "r²SCAN", "program": "dft", "energy_above_hull_meV_per_atom": 17, "magnetic_order": "none"}, "notes_on_the_results": {"notes": ["The same calculation in plain r²SCAN gives 155.67 eV. Part of that difference is the core's own, and alike in all of the element's crystals.", "The remaining notes are on the crystal's structure and ground state.", "The crystal lies 17 meV per atom above another structure of this formula, a measured one (COD 2106385) in space group R-3m."]}, "run_times": {"this_property": ["HSE06 single point (6 atoms, 64 k-points): 7 s on 16 vCPUs (AMD EPYC).", "r²SCAN DFPT permittivity and Born charges with their ground state (6 atoms, 108 k-points, further k-points of its own for the field's response): 9 s on 4 vCPUs (AMD EPYC).", "pydefect, image-charge correction: 2 s on 4 vCPUs (AMD EPYC).", "HSE06 ΔSCF core-level binding energy from a ground state and a spin-polarised core-hole run (48 atoms, 2×2×2 k-mesh): 5.8 min on 16 vCPUs (AMD EPYC).", "r²SCAN single point (6 atoms, 64 k-points): 5 s on 4 vCPUs (AMD EPYC).", "r²SCAN ΔSCF core-level binding energy from a ground state and a spin-polarised core-hole run (48 atoms, 2×2×2 k-mesh): 26 s on 16 vCPUs (AMD EPYC).", "Together these used 1.7 vCPU-hours."]}}